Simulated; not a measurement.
{"formula": "ZrTe2", "space_group": "P-3m1", "property": "core-level binding energy in X-ray photoemission", "of": {"line": "Zr 3d5/2"}, "method": {"name": "HSE06 without the valence electrons' spin–orbit coupling, with a core electron lifted to the Fermi level on one atom in a supercell of 36 atoms, and the valence electrons relaxed (ΔSCF)", "program": "dft", "known_error": "In our tests without moments, this calculation in HSE06 put 15 measured lines of elements past Ti too low by 0.4 to 2.8 eV, so only differences between one element's crystals should be set against measurements."}, "notes": ["The energies are the calculation's own, with no measured line to set their scale. In the supercell, the DFT code's search for a lower state of the electrons was off. Satellites, vibrations and surfaces are left out."], "structure": {"cell": {"a": 3.991, "c": 6.723}, "sites": [["Zr", "1a", 0, 0, 0], ["Te", "2d", "1/3", "2/3", 0.2631]], "relaxed_in": "r²SCAN+rVV10", "starting_structure": "a calculated one from the Materials Project"}, "values": {"binding_energy_from_the_fermi_level_eV": 179.19, "counted_from": "the Fermi level"}, "ground_state": {"method": "r²SCAN+rVV10", "program": "dft", "energy_above_hull_meV_per_atom": 0, "magnetic_order": "none"}, "notes_on_the_results": {"notes": ["The same calculation in plain r²SCAN gives 180.48 eV. Part of that difference is the core's own, and alike in all of the element's crystals.", "The remaining notes are on the crystal's structure and ground state.", "Spin–orbit coupling takes the ground state's density of states at the Fermi level from 0.20 to 0.26 per eV per atom."]}, "run_times": {"this_property": ["HSE06 single point (3 atoms, 324 k-points): 3.7 min on 16 vCPUs (AMD EPYC).", "HSE06 ΔSCF core-level binding energy from a ground state and a spin-polarised core-hole run (36 atoms, 3×3×3 k-mesh): 2.2 h on 32 vCPUs (Intel Xeon).", "r²SCAN+rVV10 single point (3 atoms, 324 k-points): 9 s on 4 vCPUs (AMD EPYC).", "r²SCAN single point (3 atoms, 324 k-points): 8 s on 4 vCPUs (AMD EPYC).", "r²SCAN ΔSCF core-level binding energy from a ground state and a spin-polarised core-hole run (36 atoms, 3×3×3 k-mesh): 2.8 min on 16 vCPUs (AMD EPYC).", "Together these used 72 vCPU-hours."]}}